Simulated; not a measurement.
{"fragment": "SiCl2N(C(CH3)(NCH3))(CH3)", "formula": "SiC4H9N2Cl2", "face": "IrSi(011)", "about": "Part of a network of reactions for the thermal atomic layer deposition of IrSi on itself. The slab was cut from the crystal at rev-vdW-DF2's lattice (a = 5.556, b = 3.295, c = 6.265 Å), and is 7.4 Å thick, with its lowest 50% of atoms held and Si outermost. In rev-vdW-DF2 it had the lowest surface energy, by only 1 to 3%, of 38 endings of 9 low-index faces that aren't polar, each in its smallest cell, at chemical potentials midway between those of the film's equilibria with its two neighbouring solids. In rev-vdW-DF2's tests of this slab with Cl, CO and an adatom, a finer k-mesh than the energies' moved an energy of adsorption by up to 0.03 eV (1.6%), and more held layers by 0.07 eV (4.1%), where the percentages are of those energies' mean size.", "method": "Plane-wave PAW DFT. rev-vdW-DF2 made the structures and vibrations, from starts that learned potentials proposed, and r²SCAN+rVV10, optB88-vdW and RPBE are single points on those structures. optB88-vdW is close kin to rev-vdW-DF2, so their agreement shows little, and RPBE has no dispersion, so it binds large fragments too weakly. A star marks what is adsorbed. Each fragment is alone in its cell on a clean face, where a film that grows is crowded and rough. Energies are electronic, with no zero-point energy unless they say so. The slab is Ir48Si48, with its lowest 48 atoms held, in a cell of 1.57 nm² by 25 Å, with a dipole correction. Its k-mesh is 2×2 shifted for structures and 2×2 shifted for energies, which are extrapolated from a Gaussian smearing of 0.2 eV. Each energy had a search for lower electronic states. rev-vdW-DF2's also tested for a magnet, and the other methods have spin only where it found one. Free molecules and solids were relaxed in rev-vdW-DF2 too, in cells and meshes of their own, and each method has one cutoff for them and the slab. Atoms count as bonded within 1.22 times the sum of their covalent radii plus 0.1 Å, and hollows of different stacking aren't told apart. Wavenumbers are with the slab held still, so by the reduced mass the stretch of a bond to one of its atoms is too low, by up to about half where that atom is much the lighter.", "search": "The learned potential PET-MAD relaxed 112 starts, which were made by docking it at random sites. It then tried 96 changes to the lowest. Another learned potential relaxed 144 more starts. DFT relaxed 5 of the proposed structures.", "known_errors": ["Against 9 binding energies of H, O and small molecules on Ru, Rh and Ir, derived from measurements, the mean absolute error was 0.33 eV (29% of the mean size) in rev-vdW-DF2, 0.49 (43%) in r²SCAN+rVV10, 0.33 (29%) in optB88-vdW and 0.29 (25%) in RPBE. In rev-vdW-DF2, all of them were too strong. RPBE's error is mostly that of NH₃ and two alkanes, which it binds too weakly or not at all. In rev-vdW-DF2, 7 differences between them of over 0.2 eV (0.61 on average) were 25% off, and 100% had the right sign. So rev-vdW-DF2 missed our pass mark (0.2 eV and 25%, with differences under 50% off and 85% right in sign). Trends between faces are barely tested. No measured case had a halogen, a precursor or a large ligand, or was on Mo or a compound.", "A random 75 early fragments were searched again, about three times as hard and from another seed. In rev-vdW-DF2 that found a state over 0.1 eV lower (3% of a mean formation energy) in 6 of them, by at most 0.8 eV. The larger ones among them had had about 50 to 65 starts on PET-MAD, where later ones have 112."], "first_starts_that_became_something_else_on_PET-MAD": {"SiClN(C(CH3)(NCH3))(CH3)* + Cl*": 21, "CH3CNCH3* + SiCl2NCH3*": 8, "[CH3][N]1[C]2([CH3])[N]([CH3])[Si]12[Cl]* + Cl*": 6, "Me-amd* + SiCl2*": 3, "others": 7}, "formation_energy_eV": {"reaction": "4 CH4(g) + 2 NH3(g) + SiH4(g) + 2 HCl(g) → SiCl2N(C(CH3)(NCH3))(CH3)* + 9.5 H2(g)", "rev-vdW-DF2": -0.57, "r²SCAN+rVV10": -0.45, "optB88-vdW": -0.73, "RPBE": 2.43, "range": "3.16 eV, 302% of their mean size (0.28 eV without RPBE)", "signs": "differ, but only by RPBE's"}, "in_rev-vdW-DF2": {"bonded": "N to 1 Si; Si to 1 Ir", "bonds_to_the_slab_Å": {"N5–Si(s)": [1.86], "Si16–Ir(s)": [2.28]}, "own_bonds_Å": {"C1–N5": 1.47, "N5–C6": 1.33, "C6–C7": 1.5, "C6–N11": 1.35, "N11–C12": 1.47, "N11–Si16": 1.83, "Si16–Cl17": 2.1, "Si16–Cl18": 2.15}, "bader_charge_e": 0.11, "bader_charges_e": {"C1": 0.3, "N5": -1.39, "C6": 1.04, "C7": 0.01, "N11": -1.41, "C12": 0.32, "Si16": 2.37, "Cl17": -0.73, "Cl18": -0.72}, "work_function_eV": {"clean": 4.95, "with_it": 4.03}, "d_band_centre_of_the_bonded_atoms_when_clean_eV": -2.08, "largest_move_of_a_slab_atom_Å": 0.29, "poses_and_their_eV_above_it_on_the_structures_mesh": [["N to 1 Si; Si to 1 Ir", 0.0], ["N to 1 Si; Si to 1 Ir", 0.08], ["N to 1 Si; Si to 2 Ir; Cl to 1 Si", 0.22]], "structure_Å": "C1 0.00 0.00 2.41; H2 -0.12 -0.45 3.41; H3 0.22 -0.81 1.70; H4 0.85 0.70 2.41; N5 -1.25 0.65 1.99; C6 -1.87 1.50 2.81; C7 -1.14 2.16 3.94; H8 -0.42 1.47 4.39; H9 -0.55 3.01 3.54; H10 -1.81 2.53 4.71; N11 -3.17 1.79 2.59; C12 -3.73 3.05 3.09; H13 -4.20 2.93 4.07; H14 -4.49 3.41 2.38; H15 -2.95 3.82 3.13; Si16 -4.23 0.58 1.72; Cl17 -6.08 1.01 2.61; Cl18 -3.78 -1.23 2.79; Si(s) -1.58 0.66 0.16; Ir(s) -3.92 0.36 -0.53"}, "doubts": ["Some of these results are doubtful; see the notes after them."], "notes_on_the_results": {"doubts": ["In DFT 1 of its 5 starts didn't stay whole, and the lowest of those became CH3CNCH3* + SiCl2NCH3*, so this minimum may be a high and short-lived one, whose energy is no guide to how strongly the face binds it."]}, "run_times": ["a search for a fragment's poses with the learned potential PET-MAD (114 atoms): 1,031 s on 16 vCPUs (Intel Xeon).", "relaxations with a learned potential, and not DFT (114 atoms): 31 s on one shared H100.", "rev-vdW-DF2 relaxation of a slab, 6 runs (96 to 114 atoms): 55 to 954 s each on 16 vCPUs (AMD EPYC, Intel Xeon).", "rev-vdW-DF2 single point on a slab, with a search for lower electronic states, 3 runs (96 to 114 atoms): 29 to 453 s each on 16 vCPUs (AMD EPYC).", "r²SCAN+rVV10 single point on a slab, with a search for lower electronic states, 2 runs (96 to 114 atoms): 116 to 175 s each on 16 vCPUs (AMD EPYC, Intel Xeon).", "optB88-vdW single point on a slab, with a search for lower electronic states, 2 runs (96 to 114 atoms): 31 to 78 s each on 16 vCPUs (AMD EPYC).", "RPBE single point on a slab, with a search for lower electronic states, 2 runs (96 to 114 atoms): 21 to 49 s each on 16 vCPUs (AMD EPYC, Intel Xeon).", "rev-vdW-DF2 force constants of an adsorbate by finite differences in the DFT code, 3 runs (114 atoms): 734 to 3,241 s each on 16 vCPUs (AMD EPYC, Intel Xeon)."]}